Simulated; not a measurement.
{"formula": "Bi12TiO20", "space_group": "I23", "property": "relaxed structure and ground state", "method": {"name": "r²SCAN+rVV10", "program": "dft", "spin_orbit_shift_from": {"band gap": "r²SCAN+rVV10+SOC", "formation energy": "r²SCAN+rVV10+SOC"}, "in_general": "The crystal is relaxed with density functional theory in a plane-wave PAW code, using r²SCAN+rVV10, with spin. That is r²SCAN, a meta-GGA functional, with the nonlocal rVV10 term for dispersion forces. DFT starts from a learned potential's guess (PET-MAD or PET-OMat) where that lies near the starting structure, and from the starting structure too where the guess goes far. A few collinear magnetic orders are tried wherever a moment survives, and the relaxation keeps the starting symmetry unless such an order lowers it. All this is at 0 K, for perfectly ordered crystals, without zero-point energy, spin–orbit coupling or a Hubbard U.", "caveats": ["The edges weren't searched for, so the gap with spin–orbit coupling may be narrower."]}, "values": {"volume_Å3_per_atom": 15.79, "density_g_per_cm3": 9.17, "formation_energy_eV_per_atom": -1.546, "cohesive_energy_eV_per_atom": 4.35, "band_gap_eV": 2.75, "least_direct_gap_eV": 3.18, "formation_energy_with_spin_orbit_eV_per_atom": -1.393, "band_gap_with_spin_orbit_eV": 2.5, "magnetic_order": "none"}, "structure": {"cell": {"a": 10.138}, "sites": [["Bi", "24f", 0.0148, 0.1759, 0.3195], ["Ti", "2a", 0, 0, 0], ["O", "8c", 0.1932, 0.1932, 0.1932], ["O", "8c", 0.3961, 0.3961, 0.3961], ["O", "24f", 0.0126, 0.3665, 0.7512]], "relaxed_in": "r²SCAN+rVV10", "starting_structure": "a calculated one from the Materials Project", "before_relaxation": {"space_group": "I23", "cell": {"a": 10.18}, "sites": [["Bi", "24f", 0.0148, 0.1766, 0.3195], ["Ti", "2a", 0, 0, 0], ["O", "8c", 0.1941, 0.1941, 0.1941], ["O", "8c", 0.3961, 0.3961, 0.3961], ["O", "24f", 0.0114, 0.3679, 0.7515]]}}, "notes_on_the_results": {"notes": ["Relaxed Bi₁₂TiO₂₀: space group I23, 33 atoms in the primitive cell, 15.79 Å³ per atom, 9.17 g/cm³", "Neighbours: Bi has 5 O (3 at 2.08 to 2.22 and 2 at 2.58 to 2.60 Å) [1 more O at 3.08 Å]. Ti has 4 O at 1.82 Å [TiO₄ tetrahedron]. O1 has 3 Bi at 2.22 Å. O2 has 1 Ti at 1.82 Å and 3 Bi at 2.60 Å. O3 has 3 Bi (1 at 2.08, 1 at 2.22 and 1 at 2.58 Å, the nearest two 119° apart). The shortest Bi–Bi distance is 3.58 Å and Bi–Ti 3.70 Å.", "Formation energy: −1.546 eV per atom, from rhombohedral Bi (space group R-3m), ω-Ti (space group P6/mmm, lower in r²SCAN+rVV10 than its usual form) and O₂ molecules.", "Magnetism: no moments survive from a start with parallel spins.", "Band gap (r²SCAN+rVV10): 2.75 eV, indirect, from Γ to H. The least direct gap is 3.18 eV, at a point near k = (0.6, 0.07, 0). Here k is in the reciprocal axes of the conventional cell.", "Band gap in r²SCAN+rVV10, with spin–orbit coupling: 2.50 eV, against 2.75 eV without it. The edges weren't searched for, so the gap with it may be narrower. With it the least direct gap is 2.81 eV.", "In r²SCAN+rVV10 the coupling raises the formation energy by 0.153 eV per atom, to −1.393."]}, "run_times": {"this_calculation": ["The learned potential PET-MAD, first guess at the structure, which DFT may not use (33 atoms): 13 s on 4 vCPUs (AMD EPYC).", "r²SCAN+rVV10 single point (33 atoms, 3×3×3 k-mesh, spin-polarised): 21 s on 16 vCPUs (AMD EPYC).", "r²SCAN+rVV10 single point (33 atoms, 3×3×3 k-mesh): 28 s on 4 vCPUs (AMD EPYC).", "r²SCAN+rVV10 relaxation, 2 runs (33 atoms): 61 s (5×5×5 k-mesh, 2 steps) and 4.1 min (3×3×3 k-mesh, 9 steps) on 16 vCPUs (Intel Xeon).", "r²SCAN+rVV10 single point with band energies, 3 runs (33 atoms, 3×3×3 k-mesh): from 20 s (bands at 19 k-points) to 34 s (bands at 37 k-points) on 16 vCPUs (AMD EPYC), summing to 80 s.", "r²SCAN+rVV10+SOC single point with band energies (33 atoms, 3×3×3 k-mesh, bands at 10 k-points): 2.3 min on 16 vCPUs (AMD EPYC).", "Together these used 2.5 vCPU-hours."]}}